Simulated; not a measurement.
{"formula": "C10H22N4O10", "space_group": "C2", "property": "spin–orbit splittings at the band edges", "method": {"name": "r²SCAN with spin–orbit coupling", "program": "dft", "known_error": "In our tests on 11 semiconductors with no atom heavier than tellurium, r²SCAN's split-off energies were typically 5% under the measured ones (in Carrier and Wei, arXiv:cond-mat/0403409), while its gaps are usually too narrow, and its spin splittings have had only one test against measurement (Sakano et al., arXiv:1205.3005)."}, "notes": ["The bands, and so the gap, were made self-consistent with spin–orbit coupling, with no atom moved.", "Coordinates of k are in the reciprocal axes of the conventional cell.", "The remaining notes are on the crystal's structure and ground state.", "In a crystal of molecules, the gap in r²SCAN+rVV10 was typically 35 to 45% narrower than by G₀W₀ in our tests."], "structure": {"cell": {"a": 11.49, "b": 6.607, "c": 10.464, "beta": 101.44}, "sites": [["C", "4c", 0.008, 0.0008, 0.136], ["C", "4c", 0.0268, 0.0039, 0.2834], ["C", "4c", 0.1035, 1, 0.9481], ["C", "4c", 0.1095, 1.0006, 0.0824], ["C", "4c", 0.2171, 0.9916, 0.8978], ["H", "4c", 0.0174, 0.3788, 0.2351], ["H", "4c", 0.0287, 0.6345, 0.2376], ["H", "4c", 0.0689, 0.5177, 0.8828], ["H", "4c", 0.0785, 0.5018, 0.1213], ["H", "4c", 0.0746, 0.7046, 0.5969], ["H", "4c", 0.1202, 0.1909, 0.4942], ["H", "4c", 0.1795, 0.3777, 0.5957], ["H", "4c", 0.197, 0.1357, 0.6467], ["H", "4c", 0.1922, 0.7418, 0.6854], ["H", "4c", 0.1968, 0.9992, 0.1452], ["H", "4c", 0.2323, 0.7226, 0.4701], ["O", "4c", 0.0252, 0.1741, 0.3374], ["O", "4c", 0.0528, 0.8399, 0.3436], ["O", "4c", 0.1546, 0.6489, 0.6161], ["O", "4c", 0.1868, 0.5126, 0.0225], ["O", "4c", 0.2097, 0.9624, 0.7767], ["N", "4c", 0.0132, 0.5081, 0.1774], ["N", "4c", 0.1916, 0.231, 0.5673]], "relaxed_in": "r²SCAN+rVV10", "starting_structure": "a measured one from the Crystallography Open Database"}, "values": {"r²SCAN_gap_without_the_coupling_eV": 3.49, "r²SCAN_gap_with_the_coupling_eV": 3.49, "valence_top_at": "zone-boundary point k = (0.5, 0.5, 0)", "conduction_bottom_at": "Γ", "valence_spin_splitting_meV": 0, "valence_spin_splitting_coefficient_α_eV_Å": "under 0.05", "conduction_spin_splitting_meV": 0, "conduction_spin_splitting_coefficient_α_eV_Å": "under 0.05"}, "ground_state": {"method": "r²SCAN+rVV10", "program": "dft", "energy_above_hull_meV_per_atom": 71, "magnetic_order": "none"}, "notes_on_the_results": {"notes": ["Without the coupling, neither edge is a threefold level that lies clear of the other bands, so no split-off energy is given.", "Spins at the valence edge: the band's two branches lie within 1 meV of each other. Near the zone-boundary point k = (0.5, 0.5, 0) they have no splitting that is linear in k, or one with a coefficient under 0.05 eV Å.", "Spins at the conduction edge: the band's two branches lie within 1 meV of each other. Near Γ they have no splitting that is linear in k, or one with a coefficient under 0.05 eV Å."]}, "run_times": {"this_property": ["r²SCAN single point, 2 runs (46 atoms): 8 s (30 k-points) and 15 s (108 k-points) on 16 vCPUs (AMD EPYC).", "r²SCAN single point with band energies, 2 runs (46 atoms, 30 k-points): 11 s (bands at 29 k-points) and 26 s (bands at 79 k-points) on 16 vCPUs (AMD EPYC).", "r²SCAN+SOC single point with band energies (46 atoms, 30 k-points, with a search for the band edges over many further k-points): 1.7 min on 16 vCPUs (AMD EPYC).", "Together these used 43 vCPU-minutes."]}}